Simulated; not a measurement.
{"formula": "GaAs3O9", "space_group": "Cc", "property": "piezoelectric response", "method": {"name": "r²SCAN, from the Berry phases and stresses of strained cells, the Born charges and the vibrations at Γ, at 0 K", "program": "dft", "known_error": "In our tests of r²SCAN on three crystals like wurtzite, d₃₃ was 2 to 20% from the measured one, and a soft crystal's coefficients, or those whose electrons' and atoms' parts largely cancel, can be much further off."}, "notes": ["The coefficients are the independent ones of one domain, in Voigt's notation, with x along a and y in the plane of a and b. e is for a held strain, and d for a free crystal. Both change sign in the inverted crystal.", "The remaining notes are on the crystal's structure and ground state.", "The gap in r²SCAN is typically 20 to 30% too narrow, by our tests."], "values": {"largest_longitudinal_e_C_per_m2": 0.21, "largest_longitudinal_d_pC_per_N": 2.6, "largest_shear_d_pC_per_N": 4.8, "size_of_hydrostatic_d_pC_per_N": 1.0, "largest_longitudinal_g_mV_m_per_N": 40.4, "largest_thickness_coupling_k2_percent": 0.6, "largest_shear_thickness_coupling_k2_percent": 1.0, "largest_clamped_film_e31f_C_per_m2": 0.19, "largest_harvesting_figure_GPa": 0.56, "e_C_per_m2": {"e11": 0.03, "e12": 0.1, "e13": 0.04, "e15": 0.0, "e24": -0.15, "e26": 0.06, "e31": 0.01, "e32": -0.16, "e33": 0.06, "e35": 0.11}, "d_pC_per_N": {"d11": -0.1, "d12": 0.8, "d13": 0.1, "d15": 0.1, "d24": -4.4, "d26": 1.3, "d31": 1.2, "d32": -2.2, "d33": 1.5, "d35": 3.2}, "elastic_constants_GPa": {"C11": 106, "C12": 52.0, "C13": 25.8, "C22": 123, "C23": 35.4, "C33": 77.6, "C44": 34.3, "C55": 39.6, "C66": 49.6, "C15": -14.7, "C25": -3.9, "C35": -2.9, "C46": 0.5}}, "structure": {"cell": {"a": 13.481, "b": 6.665, "c": 9.672, "beta": 126.99}, "sites": [["Ga", "4a", 0, 0.2343, 0], ["As", "4a", 0.1295, 0.104, 0.8167], ["As", "4a", 0.2393, 0.4605, 0.7281], ["As", "4a", 0.3694, 0.0806, 0.6803], ["O", "4a", 0.0122, 0.1046, 0.8276], ["O", "4a", 0.1217, 0.0455, 0.1757], ["O", "4a", 0.1427, 0.3471, 0.7668], ["O", "4a", 0.1495, 0.3823, 0.0697], ["O", "4a", 0.2655, 0.2755, 0.6255], ["O", "4a", 0.2779, 0.0851, 0.0107], ["O", "4a", 0.3628, 0.4584, 0.4154], ["O", "4a", 0.404, 0.0309, 0.3562], ["O", "4a", 0.4819, 0.166, 0.6757]], "relaxed_in": "r²SCAN", "starting_structure": "a calculated one from the Alexandria database"}, "ground_state": {"method": "r²SCAN", "program": "dft", "energy_above_hull_meV_per_atom": 34, "magnetic_order": "none"}, "notes_on_the_results": {"notes": ["The longitudinal e is largest in size along (x, y, z) = (−0.34, 0.79, 0.52), at −0.21 C/m². Of that, +0.17 comes from the electrons with the atoms held, and −0.38 from the atoms' shifts.", "A plate's most nearly longitudinal thickness vibration has a coupling k² of up to 0.6%, with the plate's normal along (x, y, z) = (−0.26, 0.75, 0.61). Along it, the static permittivity with the cell held is 7.5, and the stiffness against stretching is 112 GPa. A shear thickness vibration's k² is up to 1.0%, with the normal along (x, y, z) = (0.32, 0.43, 0.85). Its motion is along (x, y, z) = (−0.58, 0.75, −0.32), with an e of 0.14 C/m² in size and a stiffness at zero field of 31.9 GPa. The static permittivity along that normal is 7.1.", "In a film that its substrate holds in the plane, the transverse coefficient e₃₁,f, which is the charge on its faces for a stretch in the plane, is up to 0.19 C/m² in size, with the film's normal along (x, y, z) = (0.18, 0.00, 0.98). With that normal, e₃₁,f is −0.19 C/m² for a stretch along (x, y, z) = (0.00, 1.00, 0.00), against −0.02 for one across that. Of the −0.19, +0.25 comes from the electrons with the atoms held, and −0.44 from the atoms' shifts. The harvesting figure e₃₁,f²/ε is up to 0.56 GPa, with the normal along (x, y, z) = (0.18, 0.00, 0.98), where the film's relative permittivity is 6.9.", "In size, the largest longitudinal d is 2.6 pC/N, along (x, y, z) = (−0.25, 0.82, 0.51). The largest voltage coefficient g of a plate with electrodes on its faces, which is d over the free crystal's permittivity, both along its normal, is 40.4 mV m/N, along (x, y, z) = (0.48, 0.00, 0.88). The largest shear coefficient of any cut is 4.8 pC/N in size, with the field along (x, y, z) = (0.13, 0.48, 0.87), and the shear in a plane that contains the field. The hydrostatic coefficient, which is the polarisation that an equal pressure on all sides gives, is 1.0 pC/N in size."]}, "run_times": {"this_property": ["r²SCAN DFPT Γ-point phonons, permittivity and Born charges with their ground state (26 atoms, 36 k-points, further k-points of its own for the field's response): 3.5 min on 16 vCPUs (Intel Xeon).", "r²SCAN single point with Berry-phase polarisation, 9 runs (26 atoms, 4×4×4 k-mesh): 15 to 29 s each on 16 vCPUs (Intel Xeon), summing to 3.3 min.", "Together these used 1.8 vCPU-hours."]}}